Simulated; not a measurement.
{"formula": "ZnSe2O5", "space_group": "Pbcn", "property": "point defect", "of": {"defect": "Al on Zn's site"}, "method": {"name": "r²SCAN supercell at one k-point, searched from several starting structures in PBEsol, relaxed in VASP, given its energies by single points in our DFT code, corrected for its size, and set against HSE06's band edges", "program": "VASP 6.6.1 for the supercells' structures, with our DFT code for their energies, our DFT code for the band edges and the permittivity, and pydefect 0.10.1 for the correction", "known_error": "Twenty donors' levels were 0.15 eV from measured ones on average, but the seven deeper than 0.1 eV were 0.4 off and the worst 1.4; formation energies were 0.5 eV off for Schottky and Frenkel pairs, nearly all in halides, and a like calculation of neutral oxygen vacancies was 0.8 eV off. All those tests but the oxygen vacancies' had VASP's energies for the supercells, and not our DFT code's. The cells weren't relaxed again in our DFT code, which would usually change the energies only slightly. A capture's relaxation and emission peak are more sensitive to that."}, "notes": ["Charges from +1 to −1 were calculated, in a supercell of 128 atoms whose images lie 12.5 Å apart. There, at one mean-value k-point, away from Γ, VASP relaxed twelve defect structures with PBEsol, and then, with r²SCAN, the best at each charge that the defect held. A relaxation stops, often at its first step in the second functional, once it is predicted to gain under 4 meV more in the first or 8 meV in the second, and that gain is counted. One that runs out of steps may have up to 50 meV left. The size correction (after Kumagai and Oba) uses a static permittivity of 9.5 to 15.0 by axis.", "The remaining notes are on the crystal's structure and ground state.", "The gap in r²SCAN is typically 20 to 30% too narrow, by our tests."], "caution": "Some of these results are doubtful; see the notes after them.", "structure": {"cell": {"a": 6.801, "b": 10.436, "c": 6.055}, "sites": [["Zn", "4c", 0, 0.0597, 0.25], ["Se", "8d", 0.1319, 0.3453, 0.0296], ["O", "4c", 0, 0.4309, 0.25], ["O", "8d", 0.1579, 0.0668, 0.5448], ["O", "8d", 0.1951, 0.2097, 0.1569]], "relaxed_in": "r²SCAN", "starting_structure": "a calculated one from the Materials Project"}, "values": {"host_band_gap_eV": 4.41, "stable_charges": [1, 0, -1], "transition_levels": [{"charges": "+1/0", "above_valence_band_eV": 2.76, "below_conduction_band_eV": 1.64, "kind": "electron localised at the defect"}, {"charges": "0/-1", "above_valence_band_eV": null, "below_conduction_band_eV": null}], "formation_energy_with_fermi_level_at_valence_band_top_eV": {"+1": -1.25, "0": 1.51, "-1": 4.66}, "formation_energy_with_fermi_level_in_mid_gap_eV": 0.95, "growth_for_these_energies": {"chemical_potentials_from_elements_at_0_K_eV": {"Al": -6.97, "Zn": -2.72}, "in_equilibrium_with": ["elemental Se", "solid ZnSeO₃ from the Materials Project", "solid Al₂(SeO₃)₃ (structure by analogy)"]}, "unpaired_electrons": {"+1": 0, "0": 1, "-1": 0}, "capture_of_a_carrier": {"charge_before": 0, "captures": "hole", "zero_phonon_line_eV": 2.76, "relaxation_energy_eV": 1.81, "mean_phonon_energy_meV": 42, "huang_rhys_factor": 43.6, "classical_barrier_to_nonradiative_capture_eV": 0.12, "emission_peak_if_radiative_eV": 0.95, "emission_width_at_300_K_eV": 0.79}}, "ground_state": {"method": "r²SCAN", "program": "our DFT code", "energy_above_hull_meV_per_atom": 0, "magnetic_order": "none"}, "notes_on_the_results": {"notes": ["Aligned by the mean electrostatic potential, HSE06's valence-band top lies 0.54 eV below r²SCAN's, and its conduction-band bottom 0.36 eV above r²SCAN's, whose gap is 3.50 eV with the supercell's settings. Unless it is said below, a deep level stays put while those edges move, so its depth changes by that edge's shift.", "The formation energies and levels are from single points in our DFT code with r²SCAN, at the same k-point, on the structures that VASP relaxed: the perfect cell's and the defect's at charges of +1, 0 and −1, and also as the trapped electron distorts it. The elements' energies are our DFT code's too, as the chemical potentials are. The structures, the spins, the orbitals that decide which states count and the relaxation that follows a capture are VASP's. So are r²SCAN's own gap and band edges above, and the energy by which the perfect crystal traps a carrier, which therefore compares only roughly with the energies here.", "At the level (+1/0) the electron is localised on a single Se (one with 3 O neighbours). Its energy is taken from the orbital that it fills, in the distorted cell with that orbital empty, since r²SCAN would spread it out, and moves with the conduction-band bottom from r²SCAN to HSE06. The level (0/−1) isn't settled, since if the localised electron comes out too deep, it comes out too near the conduction band. The crossing (+1/−1) doesn't depend on that, and lies 2.95 eV above the valence-band top.", "At a charge of +1, it has 6 O at 1.92 to 1.95 Å, where Zn had 6 O at 2.08 to 2.13 Å. At a charge of −1, it has 6 O at 1.81 to 1.97 Å, where Zn had 6 O at 2.08 to 2.13 Å, and one O atom has moved 1.2 Å off its site. At a charge of 0 the defect has the localised electron. 46% of its orbital is on one Se, with 32% in all on two O nearby. The Se's 3 bonds to O, of 1.67 to 1.81 Å, lengthen by between 0.01 and 0.71 Å. The Se moves 0.25 Å relative to those neighbours. Another bond of 1.89 Å, between one O and one Se, shortens by 0.20 Å.", "By these energies the crystal can't form from O₂ at 1000 K and 1 bar (−1.10 eV for O), so the growth that needs the least of that gas is taken, whether or not it is the best.", "At a charge of 0 the defect can capture a hole from the valence-band top, which frees 2.76 eV. The atoms then move, by 4.8 amu^½ Å in mass-weighted distance, and give 1.81 eV to phonons, so the emission peaks at 0.95 eV. Of that relaxation, 0.28 eV is the correction for the cell's size, mostly for the ions' polarisation beyond it. The motion and its forces are only those within the cell. By the forces that set off that motion, the phonons' mean energy is 42 meV, and so the Huang–Rhys factor is 44. That makes the band 0.65 eV wide at half its height in the cold, and 0.79 eV at 300 K. The two states' parabolas cross 0.12 eV up, which is the classical barrier to capture without light. Any error in HSE06's gap passes into these energies. Stiff modes rule the phonons' mean energy, so the Huang–Rhys factor is a lower bound. In our tests in GaN, this method's emission peaks were 0.15 to 0.9 eV too low.", "By this method an electron also traps itself in the perfect crystal, by 1.27 eV, so no more than the rest of its depth binds it to the defect.", "These numbers aren't settled, and are only for information. Counted from the valence-band top, the runs put the level (0/−1) at 3.14 eV.", "With the Fermi level less than 1.25 eV above the valence-band top its energy is below zero, so it would form until it had pushed the Fermi level back.", "The charge 0 is stable by only 0.19 eV, which is within this method's error, so it may not be stable at all. Only the nearest neighbours are listed, so longer bonds may be left out. HSE06 often makes so wide a gap too narrow, by a few tenths of an eV or, in the widest, by over 2 eV, so levels may lie further from one edge or both than is given, and one just inside the true gap may be missed. The edges' error also passes into the formation energies of charged states, and of those with a shallow or localised carrier."]}, "run_times": {"this_property": ["Our DFT code, r²SCAN single point (32 atoms, 24 k-points): 18 s on 4 vCPUs (AMD EPYC).", "Our DFT code, HSE06 single point with band energies (32 atoms, 18 k-points, bands at 1 k-point): 2.3 min on 16 vCPUs (AMD EPYC).", "Our DFT code, r²SCAN single point with band energies (32 atoms, 75 k-points, bands at 4 k-points): 12 s on 16 vCPUs (AMD EPYC).", "Our DFT code, r²SCAN DFPT Γ-point phonons, permittivity and Born charges with their ground state (32 atoms, 24 k-points, further k-points of its own for the field's response): 1.7 min on 16 vCPUs (AMD EPYC).", "pydefect, finite-size charge corrections, 18 runs: 2 to 4 s each on 4 vCPUs, summing to 50 s.", "Our DFT code, r²SCAN single point, 5 runs (128 atoms, 1 k-point): from 2.3 min to 5.9 min (spin-polarised) on 4 vCPUs (Intel Xeon), summing to 17 min.", "Our DFT code, r²SCAN single point with band energies (32 atoms, 75 k-points, bands at 14 k-points): 94 s on 4 vCPUs (Intel Xeon).", "Its runs, timed or not, include those on the perfect crystal, and any on an element, but not those behind its hull of competing phases."]}}